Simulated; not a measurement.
{"formula": "NiPt2Cu2", "space_group": "C2/m", "property": "electric field gradients and quadrupole couplings", "method": {"name": "r²SCAN", "program": "our DFT code", "known_error": "These runs use our DFT code's usual PAW data, as the ground state did."}, "notes": ["The gradients are for atoms at rest. Vzz is the tensor's principal value of largest size. A coupling is the size of eQVzz/h, for the isotope's tabulated quadrupole moment Q (Stone, IAEA, INDC(NDS)-0833, 2021).", "Spin–orbit coupling is left out, which can move the gradients at and beside Pt. In our tests it moved some heavy elements' by next to nothing, and Bi's in Bi₂Se₃ by over half.", "We haven't compared a gradient at Pt with measurement, so the known error doesn't cover it.", "The gradients are those of the magnetic state, whose order, uneven filling of the orbitals or slight distortion can give a site a gradient or an asymmetry that the structure's symmetry forbids. Where it makes a site's atoms differ, the largest is given. An NQR line leaves out the hyperfine field of that order, which would split it.", "The remaining notes are on the crystal's structure and ground state.", "r²SCAN can give a metal moments that are too large, or that the real one lacks, and can choose the wrong order."], "caution": "Some of these results are doubtful; see the notes after them.", "values": {"sites": {"Ni": {"Vzz_1e21_V_per_m2": -2.16, "asymmetry": 0.87, "isotope": "61Ni", "quadrupole_coupling_size_MHz": 8.47, "highest_NQR_line_MHz": 4.74}, "Pt": {"Vzz_1e21_V_per_m2": -5.03, "asymmetry": 0.37, "Vzz_axis": "at 47° to its shortest bond (to Cu)"}, "Cu": {"Vzz_1e21_V_per_m2": 1.15, "asymmetry": 0.04, "isotope": "63Cu", "quadrupole_coupling_size_MHz": 6.11, "highest_NQR_line_MHz": 3.06}}}, "structure": {"cell": {"a": 8.161, "b": 3.786, "c": 5.773, "beta": 133.15}, "sites": [["Ni", "2a", 0, 0, 0], ["Pt", "4i", 0.4048, 0, 0.1982], ["Cu", "4i", 0.1967, 0, 0.5921]], "relaxed_in": "r²SCAN", "starting_structure": "a calculated one from the Alexandria database"}, "ground_state": {"method": "r²SCAN", "program": "our DFT code", "energy_above_hull_meV_per_atom": 47, "magnetic_order": "ferromagnetic"}, "notes_on_the_results": {"notes": ["By Löwdin's projections in our DFT code, Pt's d orbitals hold 9.14 electrons, and dxy + dx²−y² − (dxz + dyz)/2 − dz² is 0.00, with z along the axis of Vzz. These counts move charge from anions to cations, so they compare only between sites with like neighbours, and to about 0.03 electron. A positive imbalance makes Vzz more positive, but uneven p orbitals, which aren't counted, often outweigh it.", "The gradient at Pt is what is left of large parts that cancel.", "The gradient at Ni is less sure than the known error says. In our repeats of gradients over 0.3 × 10²¹ V/m² that passed our other checks, our DFT code's and VASP's sizes differed by over a quarter at 17 of 48 sites of Ni, against 4% of the sites of most other elements.", "At Ni and Cu, a coarser mesh of k-points may change the gradient by up to a quarter, or by 0.04 × 10²¹ V/m² where it is small.", "Where the asymmetry is near 1, Vzz's sign and axis say little."]}, "run_times": {"this_property": ["Our DFT code, r²SCAN single point with electric field gradients (5 atoms, 6,000 k-points, spin-polarised): 3.4 min on 16 vCPUs (Intel Xeon).", "Our DFT code, r²SCAN single point with electric field gradients on a coarser k-mesh as a check (5 atoms, 2,916 k-points, spin-polarised): 1.9 min on 16 vCPUs (Intel Xeon).", "Our DFT code, r²SCAN single point (5 atoms, 1,296 k-points, spin-polarised): 55 s on 16 vCPUs (Intel Xeon).", "Together these used 99 vCPU-minutes."]}}